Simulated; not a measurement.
{"material": "Fm-3m Al(111) on Cmcm NbB(111)", "family": "joints between two conductors", "design": {"substrate": "NbB", "film": "Al", "fit": 1}, "method": "One abrupt interface between two stoichiometric slabs in vacuum, at 0 K, with the film strained to the substrate. Indices are on the axes of each space group's standard setting. Each crystal was relaxed beforehand in r²SCAN+rVV10 in VASP. The learned potential PET-MAD ranked its faces and endings, and with D3 chose the arrangement, and but for magnetic metals and some other magnets set the film's thinning and inner displacements and each slab's far face, which DFT holds as they are. r²SCAN+rVV10 in our DFT code (PAW, 480 eV, dipole correction) relaxed up to 6 Å on each side of the interface, and the same atoms of each slab alone, for up to three pairs of endings. The values are those of the pair with the highest work of separation less the cost of its two cuts, which is the potential's less what the bare slabs gain in DFT.", "check_against_measurements": {"summary": "The works were compared with published values for 30 pairs. The 6 pairs of solid elements, whose values rest on estimated surface energies, were 0.27 J/m² off (root mean square), but the 24 of a metal on a carbide, nitride or boride, mostly measured as liquid drops and then raised by 28% (the median by which the solid metals' calculated surface energies exceed their liquids' measured surface tensions), were 1.3 J/m² too high on average, and their differences hardly beat predicting none (1.15 against 1.26 J/m²). The work functions of 41 faces, nearly all of elements, were 0.31 eV off, and 0.11 eV too low on average. Works between other compounds, and the distance, are unchecked. About a fifth of the library was added after this comparison: most of its magnets, ordered alloys and semimetals, every crystal of over 24 atoms, and those with Pr, Nd or a noble gas.", "properties": {"work of separation": {"bar": "missed, with an error in a change of 1.18 J/m², against a bar of 0.45 and 1.44 for predicting no change", "least_change_taken_as_resolved": "1.45 J/m²"}, "contact potential": {"bar": "missed, with an error in a change of 0.41 eV, against a bar of 0.30 and 0.82 for predicting no change", "least_change_taken_as_resolved": "0.45 eV"}}}, "warnings": ["Nothing tests how far the two crystals would react in time, or whether this interface could be grown. Other faces, endings or oxygen contents can give very different values."], "substrate": {"formula": "NbB", "space_group": "Cmcm", "lattice_lengths_A": [3.292, 8.725, 3.164], "face": "(111)", "cells_in_the_ending": 1, "outer_planes_before_relaxing": "NbB, NbB at 0.7 Å, NbB at 2.3 Å, NbB at 3.0 Å", "on_the_relaxed_bare_face": "each element's outermost atom lies at a depth of 0.0 Å for B and 0.1 Å for Nb", "bare_work_function_eV": 4.23}, "film": {"formula": "Al", "space_group": "Fm-3m", "lattice_lengths_A": [3.978, 3.978, 3.978], "face": "(111)", "cells_in_the_ending": 1, "outer_planes_before_relaxing": "Al, Al at 2.3 Å", "note": "The lattice lengths are the unstrained crystal's, and the bare levels the strained film's.", "bare_work_function_eV": 4.14}, "fit": "12 cells of Al(111) on 4 of NbB(111), with [10-1] along [11-2], in 82.4 Å² and 168 atoms; the film is strained by +1.2% and −1.0% in the plane and +0.1% along its normal", "values": {"work_of_separation_J_per_m2": 3.28, "shortest_distance_across_A": 2.2, "contact_potential_eV": -0.09}, "standard_errors": {}, "definitions": {"work_of_separation_J_per_m2": "The energy to part the interface into two relaxed slabs, with the film still strained.", "shortest_distance_across_A": "The shortest distance between an atom of the substrate and one of the film.", "contact_potential_eV": "The film's work function less the substrate's, on the bare faces that join."}, "search": ["the learned potential PET-MAD, with D3's dispersion, relaxed 32 placings, and has a work of separation of 3.69 J/m² for this one", "NbB ends, before relaxing and in one cell of its face, in NbB, NbB at 0.7 Å, NbB at 2.3 Å, NbB at 3.0 Å"], "other_endings": [], "bonding": "shortest distance across 2.20 Å (Al–B, the film's atom first); contacts within 1.17 times their covalent radii and 0.7 Å of both atoms' shortest: Al–B 10.9 per nm² at 2.20–2.38 Å, Al–Nb 23.1 per nm² at 2.61–3.27 Å", "structure": {"cell_A": [[3.379, 4.509, 0.0], [-11.506, 9.018, 0.0], [0.0, 0.0, 38.4]], "symbols": "B Nb Nb B B Nb Nb B B Nb Nb B B Nb Nb B B Nb Nb B B Nb Nb B B Nb Nb B B Nb Nb B B Nb Nb B B Nb Nb B B Nb Nb B B Nb Nb B B Nb Nb B B Nb Nb B B Nb Nb B B Nb Nb B B Nb Nb B B Nb Nb B B Nb Nb B B Nb Nb B B Nb Nb B B Nb Nb B B Nb Nb B B Nb Nb B Al Al Al Al Al Al Al Al Al Al Al Al Al Al Al Al Al Al Al Al Al Al Al Al Al Al Al Al Al Al Al Al Al Al Al Al Al Al Al Al Al Al Al Al Al Al Al Al Al Al Al Al Al Al Al Al Al Al Al Al Al Al Al Al Al Al Al Al Al Al Al Al", "substrate_atoms": 96, "positions_from_the_learned_potential_A": [[-4.54, 8.38, 6.6], [-5.63, 4.51, 6.69], [-3.34, 6.33, 7.2], [-5.64, 7.07, 7.22], [-2.18, 7.75, 8.69], [-4.46, 8.5, 8.91], [-5.56, 5.74, 9.32], [-3.28, 6.48, 9.53], [-4.38, 7.16, 10.9], [-2.1, 7.91, 11.09], [-3.19, 5.16, 11.55], [-5.48, 5.89, 11.74], [-2.01, 6.59, 13.1], [-4.29, 7.32, 13.3], [-5.39, 4.58, 13.75], [-3.1, 5.31, 13.94], [-4.2, 6.0, 15.31], [-1.92, 6.73, 15.5], [-4.21, 8.5, 15.96], [-5.3, 4.74, 16.12], [-1.84, 5.37, 17.47], [-4.12, 6.12, 17.73], [-6.38, 7.93, 18.19], [-4.09, 8.7, 18.31], [-9.1, 8.38, 6.6], [-6.81, 9.02, 6.69], [-7.91, 6.33, 7.2], [-6.82, 11.58, 7.22], [-6.74, 7.75, 8.69], [-9.03, 8.5, 8.91], [-6.75, 10.25, 9.32], [-7.85, 6.48, 9.53], [-8.95, 7.16, 10.9], [-6.66, 7.91, 11.09], [-4.38, 9.67, 11.55], [-6.66, 10.4, 11.74], [-6.57, 6.59, 13.1], [-8.86, 7.32, 13.3], [-6.57, 9.09, 13.75], [-4.29, 9.83, 13.95], [-5.39, 10.52, 15.32], [-6.49, 6.75, 15.52], [-8.77, 8.49, 15.93], [-6.48, 9.24, 16.15], [-6.4, 5.43, 17.52], [-5.36, 10.7, 17.73], [-7.63, 12.42, 18.12], [-8.66, 8.61, 18.23], [1.22, 3.87, 6.6], [-11.38, 9.02, 6.69], [-9.09, 10.84, 7.2], [0.12, 2.56, 7.22], [-7.93, 12.26, 8.69], [1.29, 3.99, 8.91], [0.19, 1.23, 9.32], [-9.03, 10.99, 9.53], [1.37, 2.65, 10.9], [-7.85, 12.41, 11.09], [-8.95, 9.67, 11.55], [0.28, 1.38, 11.74], [-7.76, 11.1, 13.1], [1.46, 2.81, 13.3], [-11.14, 9.09, 13.75], [-8.86, 9.83, 13.94], [-9.96, 10.52, 15.31], [-7.68, 11.25, 15.5], [1.54, 3.99, 15.96], [-11.06, 9.24, 16.13], [-7.59, 9.89, 17.46], [-9.88, 10.64, 17.71], [-0.62, 3.42, 18.18], [1.67, 4.17, 18.32], [-3.35, 3.87, 6.6], [-1.06, 4.51, 6.69], [-2.15, 1.82, 7.2], [-1.07, 7.07, 7.22], [-0.99, 3.25, 8.69], [-3.28, 3.99, 8.91], [-0.99, 5.74, 9.32], [-2.09, 1.97, 9.53], [-3.2, 2.65, 10.9], [-0.91, 3.4, 11.09], [1.37, 5.16, 11.55], [-0.91, 5.89, 11.74], [-0.82, 2.08, 13.1], [-3.1, 2.81, 13.3], [-0.82, 4.58, 13.76], [1.46, 5.32, 13.95], [0.36, 6.01, 15.34], [-0.74, 2.23, 15.52], [-3.02, 3.97, 15.94], [-0.73, 4.73, 16.16], [-0.65, 0.92, 17.51], [0.41, 6.17, 17.81], [-1.9, 7.89, 18.07], [-2.94, 4.04, 18.28], [-10.63, 9.6, 31.8], [-7.45, 12.49, 29.49], [2.79, 4.48, 27.19], [-10.61, 9.62, 24.89], [-7.52, 12.45, 22.54], [-0.13, 0.9, 19.78], [-6.17, 11.47, 31.8], [-6.37, 9.86, 29.49], [-7.64, 10.87, 27.19], [-6.16, 11.49, 24.89], [-6.44, 9.81, 22.6], [-7.65, 10.1, 19.68], [-8.94, 11.85, 31.8], [-9.14, 10.23, 29.49], [1.1, 2.23, 27.19], [-8.92, 11.87, 24.89], [-9.14, 10.16, 22.28], [1.92, 2.87, 20.16], [-7.86, 9.22, 31.8], [-8.06, 7.6, 29.49], [-9.33, 8.61, 27.19], [-7.85, 9.24, 24.89], [-8.23, 7.55, 22.74], [-9.37, 7.91, 20.24], [-6.79, 6.59, 31.8], [-3.61, 9.48, 29.49], [-4.88, 10.49, 27.19], [-6.77, 6.61, 24.89], [-3.5, 9.58, 22.47], [-5.08, 9.78, 20.29], [-2.34, 8.47, 31.8], [-2.54, 6.85, 29.49], [-3.8, 7.86, 27.19], [-2.32, 8.49, 24.89], [-2.43, 6.91, 22.52], [-3.87, 7.44, 20.18], [-5.1, 8.84, 31.8], [-5.3, 7.22, 29.49], [-6.57, 8.24, 27.19], [-5.08, 8.86, 24.89], [-5.12, 7.28, 22.71], [-6.73, 7.68, 20.77], [-4.03, 6.21, 31.8], [-4.23, 4.59, 29.49], [-5.49, 5.61, 27.19], [-4.01, 6.23, 24.89], [-4.15, 4.71, 22.59], [-5.82, 5.42, 19.76], [-2.96, 3.58, 31.8], [0.22, 6.47, 29.49], [-1.04, 7.49, 27.19], [-2.94, 3.6, 24.89], [0.31, 6.57, 22.65], [-0.78, 7.76, 20.41], [1.5, 5.46, 31.8], [1.3, 3.84, 29.49], [0.03, 4.86, 27.19], [1.51, 5.48, 24.89], [1.31, 3.81, 22.61], [0.39, 4.97, 20.39], [-1.27, 5.84, 31.8], [-1.47, 4.22, 29.49], [-2.73, 5.23, 27.19], [-1.25, 5.86, 24.89], [-1.39, 4.39, 22.65], [-2.08, 5.49, 19.69], [-0.19, 3.21, 31.8], [-0.39, 1.59, 29.49], [-1.66, 2.6, 27.19], [-0.18, 3.23, 24.89], [-0.35, 1.53, 22.56], [-1.6, 2.86, 20.56]], "relaxed_positions_A": [[-4.54, 8.38, 6.6], [-5.63, 4.51, 6.69], [-3.34, 6.33, 7.2], [-5.64, 7.07, 7.22], [-2.18, 7.75, 8.69], [-4.46, 8.5, 8.91], [-5.56, 5.74, 9.32], [-3.28, 6.48, 9.53], [-4.38, 7.16, 10.9], [-2.1, 7.91, 11.09], [-3.19, 5.16, 11.55], [-5.48, 5.89, 11.74], [-2.01, 6.59, 13.1], [-4.29, 7.32, 13.3], [-5.39, 4.58, 13.74], [-3.1, 5.31, 13.94], [-4.2, 6.0, 15.31], [-1.92, 6.73, 15.51], [-4.2, 8.51, 15.96], [-5.29, 4.74, 16.12], [-1.83, 5.37, 17.48], [-4.12, 6.13, 17.72], [-6.39, 7.92, 18.15], [-4.09, 8.68, 18.31], [-9.1, 8.38, 6.6], [-6.81, 9.02, 6.69], [-7.91, 6.33, 7.2], [-6.82, 11.58, 7.22], [-6.74, 7.75, 8.69], [-9.03, 8.5, 8.91], [-6.75, 10.25, 9.32], [-7.85, 6.48, 9.53], [-8.95, 7.16, 10.9], [-6.66, 7.91, 11.09], [-4.38, 9.67, 11.55], [-6.66, 10.4, 11.74], [-6.57, 6.59, 13.1], [-8.86, 7.32, 13.3], [-6.57, 9.09, 13.75], [-4.29, 9.82, 13.94], [-5.39, 10.52, 15.32], [-6.48, 6.74, 15.52], [-8.76, 8.5, 15.93], [-6.47, 9.24, 16.14], [-6.39, 5.42, 17.53], [-5.34, 10.69, 17.73], [-7.61, 12.42, 18.08], [-8.66, 8.61, 18.22], [1.22, 3.87, 6.6], [-11.38, 9.02, 6.69], [-9.09, 10.84, 7.2], [0.12, 2.56, 7.22], [-7.93, 12.26, 8.69], [1.29, 3.99, 8.91], [0.19, 1.23, 9.32], [-9.03, 10.99, 9.53], [1.37, 2.65, 10.9], [-7.85, 12.41, 11.09], [-8.95, 9.67, 11.55], [0.28, 1.38, 11.74], [-7.76, 11.1, 13.1], [1.46, 2.81, 13.3], [-11.14, 9.09, 13.74], [-8.86, 9.83, 13.93], [-9.96, 10.52, 15.31], [-7.68, 11.25, 15.5], [1.55, 4.0, 15.96], [-11.05, 9.24, 16.12], [-7.58, 9.89, 17.47], [-9.87, 10.64, 17.71], [-0.62, 3.41, 18.14], [1.68, 4.15, 18.32], [-3.35, 3.87, 6.6], [-1.06, 4.51, 6.69], [-2.15, 1.82, 7.2], [-1.07, 7.07, 7.22], [-0.99, 3.25, 8.69], [-3.28, 3.99, 8.91], [-0.99, 5.74, 9.32], [-2.09, 1.97, 9.53], [-3.2, 2.65, 10.9], [-0.91, 3.4, 11.09], [1.37, 5.16, 11.55], [-0.91, 5.89, 11.74], [-0.82, 2.08, 13.1], [-3.1, 2.81, 13.3], [-0.82, 4.58, 13.75], [1.46, 5.32, 13.95], [0.37, 6.01, 15.34], [-0.73, 2.23, 15.52], [-3.01, 3.99, 15.94], [-0.72, 4.74, 16.15], [-0.64, 0.91, 17.52], [0.43, 6.16, 17.81], [-1.88, 7.89, 18.05], [-2.94, 4.04, 18.27], [-10.64, 9.65, 31.85], [-7.46, 12.54, 29.53], [2.78, 4.53, 27.24], [-10.62, 9.67, 24.94], [-7.53, 12.52, 22.56], [-0.12, 0.89, 19.8], [-6.19, 11.53, 31.85], [-6.39, 9.91, 29.53], [-7.66, 10.92, 27.24], [-6.17, 11.55, 24.94], [-6.45, 9.88, 22.57], [-7.62, 10.1, 19.69], [-8.95, 11.9, 31.85], [-9.15, 10.28, 29.53], [1.09, 2.28, 27.24], [-8.94, 11.92, 24.94], [-9.17, 10.24, 22.42], [1.93, 2.85, 20.17], [-7.88, 9.27, 31.85], [-8.08, 7.65, 29.53], [-9.35, 8.67, 27.24], [-7.86, 9.29, 24.94], [-8.22, 7.63, 22.76], [-9.36, 7.9, 20.23], [-6.81, 6.64, 31.85], [-3.63, 9.53, 29.53], [-4.89, 10.54, 27.24], [-6.79, 6.66, 24.94], [-3.53, 9.62, 22.52], [-5.04, 9.79, 20.26], [-2.36, 8.52, 31.85], [-2.56, 6.9, 29.53], [-3.82, 7.91, 27.24], [-2.34, 8.54, 24.94], [-2.45, 6.97, 22.57], [-3.89, 7.43, 20.18], [-5.12, 8.9, 31.85], [-5.32, 7.28, 29.53], [-6.58, 8.29, 27.24], [-5.1, 8.92, 24.94], [-5.16, 7.33, 22.74], [-6.73, 7.69, 20.76], [-4.05, 6.27, 31.85], [-4.24, 4.65, 29.53], [-5.51, 5.66, 27.24], [-4.03, 6.29, 24.94], [-4.18, 4.77, 22.56], [-5.76, 5.4, 19.83], [-2.97, 3.64, 31.85], [0.21, 6.53, 29.53], [-1.06, 7.54, 27.24], [-2.95, 3.66, 24.94], [0.27, 6.59, 22.67], [-0.8, 7.71, 20.42], [1.48, 5.51, 31.85], [1.28, 3.9, 29.53], [0.01, 4.91, 27.24], [1.5, 5.53, 24.94], [1.29, 3.86, 22.62], [0.38, 4.95, 20.35], [-1.28, 5.89, 31.85], [-1.48, 4.27, 29.53], [-2.75, 5.28, 27.24], [-1.26, 5.91, 24.94], [-1.44, 4.39, 22.66], [-2.13, 5.48, 19.73], [-0.21, 3.26, 31.85], [-0.41, 1.64, 29.53], [-1.68, 2.65, 27.24], [-0.19, 3.28, 24.94], [-0.38, 1.6, 22.59], [-1.62, 2.86, 20.53]], "largest_force_eV_per_A": 0.03}, "run_times": ["structure search with the learned potential PET-MAD and D3 (168 atoms): 276 s on 16 vCPUs (AMD EPYC).", "r²SCAN+rVV10 relaxation of a slab in our DFT code, 3 runs (72 to 168 atoms): 38 to 239 s each on 16 vCPUs (AMD EPYC, Intel Xeon).", "r²SCAN+rVV10 single point of a slab in our DFT code, 3 runs (72 to 168 atoms): 23 to 129 s each on 16 vCPUs (AMD EPYC)."]}